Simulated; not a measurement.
{"formula": "CeCu2Si2", "space_group": "I4/mmm", "property": "the elastic constants, and the bulk, shear and Young's moduli", "method": {"name": "small strains, starting from the crystal as relaxed in AM05", "program": "VASP 6.6.1", "run_in": "AM05", "as_run": ["VASP strained the relaxed crystal, in AM05."], "in_general": "The cell is strained slightly along each independent direction, its atoms are relaxed, and the elastic constants are read from the stresses, in the ground state's own method and magnetic order. The moduli are Hill's means for a dense polycrystal at 0 K. They say how a perfect crystal gives at first, and nothing of when it yields or breaks. Our DFT code, VASP or ABINIT gives the forces and stresses, and our own scripts fit the constants to them. Outside our DFT code they also relax the atoms, and they correct VASP's stress for its cutoff."}, "notes": ["VASP strained the relaxed crystal, in AM05."], "values": {"bulk_modulus_in_GPa": 129, "shear_modulus_in_GPa": 82, "Young's_modulus_in_GPa": 202}, "structure": {"cell": {"a": 4.027, "c": 9.706}, "sites": [["Ce", "2a", 0, 0, 0], ["Cu", "4d", 0, 0.5, 0.25], ["Si", "4e", 0, 0, 0.3789]], "relaxed_in": "AM05", "starting_structure": "a measured one from the Crystallography Open Database"}, "notes_on_the_results": {"notes": ["Elastic constants in GPa (atoms relaxed under strains of about 2%, x along a and y in the plane of a and b): C₁₁ = 232, C₁₂ = 58.7, C₁₃ = 93.4, C₃₃ = 210, C₄₄ = 99.2, C₆₆ = 75.8.", "A polycrystal, by Hill's mean: bulk modulus 129 GPa, shear modulus 81.6 GPa, Young's modulus 202 GPa, Poisson's ratio 0.24."]}, "run_times": {"this_calculation": ["The learned potential PET-OMat, finite-difference Hessian to precondition DFT's relaxation, 4 runs (5 atoms): 7 to 10 s each on 4 vCPUs (Intel Xeon), summing to 34 s.", "VASP, AM05 relaxation in a fixed cell for the elastic constants, 4 runs (5 atoms, 17×17×17 k-mesh): from 8.4 min (3 steps) to 51 min (4 steps) on 16 vCPUs, summing to 1.8 h.", "Together these used 29 vCPU-hours."]}}